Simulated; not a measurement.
{"formula": "Tl2GaTiCl6", "space_group": "P-1", "property": "refractive index and optical absorption", "method": {"name": "r²SCAN+U+rVV10 by independent particles, moved to HSE06's gap, without excitons, local fields, phonons or spin–orbit coupling", "program": "dft", "known_error": "We have no test on magnets, and in our tests on 54 other crystals with direct gaps over 1.2 eV, it missed the refractive index measured below the gap by 3% on average."}, "notes": ["In a magnet one shift for all transitions is crude, and those within an ion's own shell, which colour many such crystals, are missing. If p, d or f levels of Tl form a band edge, spin–orbit coupling mixes them, which can brighten a weak or forbidden transition, though not one that parity forbids, and can shrink the spread between polarisations.", "HSE06 can hold up moments and open a false gap in a compound that is really a metal, as many with one d electron or a mixed valence are.", "The onsets share the error of HSE06's gap. In our tests on 44 magnetic insulators of 3d metals, HSE06 missed the measured gap, mostly an edge of absorption, by 0.7 eV on average, and was usually too wide.", "Coordinates of k are in the reciprocal axes of the conventional cell.", "The remaining notes are on the crystal's structure and ground state.", "In our tests on five chlorides and bromides, the gap in r²SCAN with a U was up to 1.5 eV too narrow.", "r²SCAN+U+rVV10 can choose the wrong magnetic order, or give one to a crystal that really has none.", "A U can give moments to a compound with one d electron that really has none, as it does the metal SrVO₃, and VO₂, whose ions really pair.", "With a U, an order of the d orbitals can distort a crystal far more than it really does."], "caution": "Some of these results are doubtful; see the notes after them.", "values": {"refractive_index_at_long_wavelengths": 2.06, "electronic_permittivity": 4.23, "refractive_index_at_589_nm": 2.15, "refractive_index_at_589_nm_by_polarisation": {"at 22° from b": 2.12, "at 52° from a": 2.16, "at 56° from c": 2.17}, "birefringence_at_long_wavelengths": 0.041, "birefringence_at_589_nm": 0.049, "abbe_number": null, "onset_of_direct_absorption_at_1_per_μm_eV": 2.73, "onset_above_band_gap_eV": 0.28, "onset_of_direct_absorption_at_10_per_μm_eV": 3.9, "direct_absorption_at_589_nm_per_μm": 0, "efficiency_of_an_ideal_solar_cell_0.5_μm_thick_by_direct_absorption_percent": 4.9}, "structure": {"cell": {"a": 6.913, "b": 6.966, "c": 7.02, "alpha": 66.08, "beta": 66.27, "gamma": 66.27}, "sites": [["Tl", "2i", 0.2518, 0.2426, 0.2542], ["Ga", "1a", 0, 0, 0], ["Ti", "1h", 0.5, 0.5, 0.5], ["Cl", "2i", 0.1862, 0.3543, 0.6958], ["Cl", "2i", 0.2966, 0.8115, 0.6508], ["Cl", "2i", 0.3559, 0.708, 0.1883]], "relaxed_in": "r²SCAN+U+rVV10 (U = 1.4 eV on Ti)", "starting_structure": "a calculated one from the Alexandria database"}, "ground_state": {"method": "r²SCAN+U+rVV10", "program": "dft", "energy_above_hull_meV_per_atom": 62, "magnetic_order": "ferromagnetic", "kind_of_order_is_decided_in_this_method": false}, "notes_on_the_results": {"notes": ["Every transition is moved up by 0.90 eV, which makes the least direct gap 2.60 eV, as in HSE06. The band gap in HSE06 is 2.45 eV, and without phonons nothing is absorbed between the two.", "The transition across r²SCAN+U+rVV10's least direct gap, at the zone-boundary point k = (0.5, 0.5, 0.5), is forbidden or nearly so: its Kane energy 2|p|²/m is under 0.01 eV. The first transition at that point whose mean Kane energy is 1 eV or more lies 1.50 eV higher.", "Some polarisation reaches 1 per μm at 2.68 eV, but from 2.87 to 3.09 eV none does, and only at 3.23 eV do they all. The first polarisation lies at 36° from c and the last nearly perpendicular to the ac plane, 56° apart. In between, the strongest absorption falls back to 0.01 per μm, at 3.00 eV.", "Up to 10 eV, the mean ε₂, smoothed by 0.1 eV, has peaks of 1.0 at 3.4 eV, 3.6 at 4.9 eV and 7.2 at 7.4 eV.", "The mean index rises by 0.0866 from 656 to 486 nm, for an Abbe number of 13.2, which doesn't count, since the crystal absorbs at or near those wavelengths.", "Sunlight (AM1.5G) offers 6.9 mA/cm² above the band gap of 2.45 eV, of which a film 500 nm thick on a mirror, with no reflection at its front, absorbs 2.5 by direct transitions. With only the radiative loss of a perfect absorber with that gap, a film's efficiency would be 4.9%.", "A weaker band lies below the main absorption, and the onset at 1 per μm may be either's.", "The remaining notes are on the crystal's structure and ground state.", "The crystal's relaxation began in space group R-3 with 10 atoms in the primitive cell, and didn't keep that symmetry.", "The magnetic order is undecided, since the lowest states are too close to rank with confidence.", "The gap depends on the order: in r²SCAN+U+rVV10 and on the same k-points, another state, with opposed spins and no net moment, has a gap that is 0.11 eV wider."]}, "run_times": {"this_property": ["HSE06 single point with band energies (10 atoms, 3×3×3 k-mesh, bands at 8 k-points, spin-polarised): 67 s on 16 vCPUs (Intel Xeon).", "r²SCAN+U+rVV10 single point with independent-particle optics (10 atoms, 144 k-points, 72-point k-mesh for the optics, 101 bands, k·p interpolation between the k-points, spin-polarised): 96 s on 16 vCPUs (Intel Xeon).", "r²SCAN+U+rVV10 single point with independent-particle optics (10 atoms, 144 k-points, 1 k-point for the optics, 24 empty bands, spin-polarised): 1.8 min on 16 vCPUs (Intel Xeon).", "Together these used 71 vCPU-minutes."]}}